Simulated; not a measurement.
{"formula": "AgBiF4", "space_group": "I4_1/amd", "property": "surface energy and band edges", "of": {"face": "(1 1 2)", "termination": "F, with F at 0.15 Å and AgBi at 0.89 Å beneath it as cut"}, "method": {"name": "r²SCAN on a slab, with HSE06 for the band edges that are marked so", "program": "dft", "known_error": "In our tests on ten faces, ionisation energies were on average 0.4 eV off in HSE06 and 0.8 in r²SCAN, and up to 1.1 and 1.7 too low (MgO), and seven faces' affinities 0.3 and 0.4 eV off on average, and up to 0.9 and 1.2; the surface energy is untested."}, "notes": ["The cut breaks 7.2 Ag–F (2.53 Å) and 7.2 Bi–F (2.38 Å) bonds per nm², for the two new faces together.", "The slab is bare and stoichiometric. A learned potential (PET-OMat) chose its cut and starting positions, from which r²SCAN relaxed it, with its middle held. A reconstruction may have been missed.", "The remaining notes are on the crystal's structure and ground state.", "r²SCAN puts Cu's and Ag's filled d levels too high, so such a compound's gap is typically 1 to 2 eV too narrow, and can close.", "With spin–orbit coupling a gap in r²SCAN is usually too narrow, so it needn't be nearer the real one than the gap without."], "values": {"surface_energy_J_per_m2": 0.34, "ionisation_energy_eV": 6.52, "electron_affinity_eV": 3.14, "ionisation_energy_hse06_eV": 7.58, "electron_affinity_hse06_eV": 2.8, "gap_at_face_eV": 3.38, "tensile_surface_stress_averaged_over_directions_N_per_m": 0.9, "outer_atoms_move_out_from_slab_middle_A": {"F": -0.13}}, "structure": {"origin_choice": 2, "cell": {"a": 5.708, "c": 11.148}, "sites": [["Ag", "4a", 0, 0.75, 0.125], ["Bi", "4b", 0, 0.25, 0.375], ["F", "16f", 0.2728, 0, 0]], "relaxed_in": "r²SCAN", "starting_structure": "a calculated one from the Open Quantum Materials Database", "slab": {"atoms": 72, "thickness_A": 19.6, "surface_cell": {"a": 6.88, "b": 8.07, "gamma": 90.0}}}, "ground_state": {"method": "r²SCAN", "program": "dft", "energy_above_hull_meV_per_atom": 17, "magnetic_order": "none"}, "notes_on_the_results": {"notes": ["The values leave out spin–orbit coupling, which takes the crystal's gap from 3.38 to 2.80 eV, and can move both band edges."]}, "run_times": {"this_property": ["The learned potential PET-OMat, first guess at the structure, which DFT may not use (12 atoms): 13 s on 4 vCPUs (AMD EPYC).", "The learned potential PET-OMat, screening and relaxations of candidate slabs, 3 runs (at most 128 atoms): from 63 s (1 face) to 7.2 min (12 faces) on 16 vCPUs (AMD EPYC), summing to 10 min.", "r²SCAN relaxation in a fixed cell, 6 runs (cell with vacuum): from 18 s (36 atoms, 9 k-points, 6 steps) to 87 s (48 atoms, 6 k-points, 8 steps) on 16 vCPUs, summing to 4.2 min.", "r²SCAN single point, 6 runs (cell with vacuum): from 8 s (48 atoms, 9 k-points) to 66 s (72 atoms, 9 k-points) on 16 vCPUs (AMD EPYC), summing to 2.7 min.", "r²SCAN single point, 6 runs: from 4 s (12 atoms, 54 k-points) to 19 s (48 atoms, 4 k-points, cell with vacuum) on 4 vCPUs (AMD EPYC), summing to 69 s.", "r²SCAN single point with band energies, 3 runs (cell with vacuum): from 26 s (60 atoms, 9 k-points, bands at 20 k-points) to 3.2 min (96 atoms, 8 k-points, bands at 18 k-points) on 16 vCPUs, summing to 4.4 min.", "r²SCAN single point with band energies, 2 runs (12 atoms, bands at 1 k-point): 3 s (32 k-points) and 3 s (75 k-points) on 4 vCPUs (AMD EPYC).", "HSE06 single point with band energies (12 atoms, 32 k-points, bands at 2 k-points): 12 s on 16 vCPUs (Intel Xeon).", "HSE06 single point, 3 runs (cell with vacuum): from 19 s (36 atoms, 4 k-points) to 66 s (72 atoms, 3 k-points) on 16 vCPUs (AMD EPYC), summing to 2.1 min.", "Together these used 6.4 vCPU-hours.", "These runs were for 3 cuts of its faces together."]}}